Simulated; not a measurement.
{"formula": "CsInTe2", "space_group": "C2/c", "property": "the band gap as a Kohn–Sham gap plus an explicit derivative discontinuity", "method": {"name": "the GLLB-SC potential, starting from the crystal as relaxed in r²SCAN+rVV10", "program": "GPAW 26.7.0", "run_in": "GLLB-SC", "in_general": "Kuisma and colleagues' potential (2010) models exact exchange, and jumps when an electron is added. It runs self-consistently on the ground state's structure, in any antiferromagnetic order, without spin–orbit coupling. Against measured gaps (Tran and Blaha's list, 2017), at measured cells, ours err by 0.35 eV without bias for 29 common s–p semiconductors. They average 0.8 eV too high for 19 wide-gap insulators, and 0.9 too low for four copper(I) compounds. GPAW gives the levels and the discontinuity, and our own scripts find the band edges. Any check in JDFTx uses pseudopotentials from an atomic solver of our own, since it can't read GPAW's files."}, "structure": {"cell": {"a": 12.387, "b": 12.387, "c": 18.161, "beta": 99.83}, "sites": [["Cs", "8f", 0.0354, 0.1874, 0.3966], ["Cs", "8f", 0.2158, 0.4368, 0.1125], ["In", "8f", 0.1028, 0.1871, 0.6647], ["In", "8f", 0.1463, 0.4368, 0.8334], ["Te", "4e", 0, 0.4209, 0.25], ["Te", "4e", 0, 0.9542, 0.25], ["Te", "8f", 0.0471, 0.3127, 0.9314], ["Te", "8f", 0.2042, 0.0606, 0.5679], ["Te", "8f", 0.2337, 0.188, 0.2513]], "relaxed_in": "r²SCAN+rVV10", "starting_structure": "a measured one from the Crystallography Open Database"}, "values": {"band_gap_in_GLLB-SC_in_eV": 2.77, "excess_of_the_least_direct_gap_over_the_band_gap_in_GLLB-SC_in_eV": 0.02}, "notes_on_the_results": {"notes": ["Band gap in GLLB-SC, by GPAW, on the structure that r²SCAN+rVV10 gave: 2.77 eV, indirect, from the zone-boundary point k = (0.5, 0.5, 0) to Γ. The least direct gap is 2.79 eV, at Γ. Here k is in the reciprocal axes of the conventional cell.", "The Kohn–Sham levels lie 1.92 eV apart, and the derivative discontinuity raises the empty ones by 0.85 eV.", "Band gap in r²SCAN+rVV10 itself, by our DFT code in the ground state: 1.91 eV, direct, at Γ."]}, "run_times": {"this_calculation": ["GPAW, GLLB-SC ground state and band-edge search (32 atoms, 9 k-points): 1.8 h on 16 vCPUs (AMD EPYC)."]}}